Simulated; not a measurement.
{"formula": "EuCd", "space_group": "Pm-3m", "property": "relaxed structure and formation energy", "method": {"name": "r²SCAN", "program": "dft", "known_error": "On alloys and other crystals with few anions or none in our tests, it missed measured formation enthalpies by 0.05 eV per atom and volumes by 1.5% on average. Its competing phases and elements may have used one too. Put on one zero, their energies agreed within 0.13 meV per atom in nine of ten, but about one magnetic run in fifty ended in another state."}, "notes": ["A learned potential took the relaxation's first steps, and DFT finished it. No distortion of lower symmetry was looked for, except any that an order of spins or orbitals brings, so the crystal may be unstable against one.", "The hull is built from a list of measured and predicted phases of these elements, in the same method. Most of those were relaxed by a learned potential and then loosely by DFT, which in a few left the potential's cell as it was.", "The states at the Fermi level are averaged over about 0.1 eV.", "Our list of phases has no other structure of this formula, so none was compared.", "r²SCAN puts Eu's filled 4f levels too high, which narrows the gap of a compound of divalent Eu or closes it, and its volume can be 5% too small.", "r²SCAN can choose the wrong magnetic order in a metal."], "caution": "Some of these results are doubtful; see the notes after them.", "structure": {"cell": {"a": 3.907}, "sites": [["Eu", "1a", 0, 0, 0], ["Cd", "1b", 0.5, 0.5, 0.5]], "relaxed_in": "r²SCAN", "before_relaxation": {"source": "a calculated one from the Materials Project", "space_group": "Pm-3m", "cell": {"a": 3.917}, "sites": [["Eu", "1a", 0, 0, 0], ["Cd", "1b", 0.5, 0.5, 0.5]]}}, "values": {"formation_energy_eV_per_atom": -0.395, "energy_above_hull_meV_per_atom": 0, "cohesive_energy_eV_per_atom": 2.02, "band_gap_eV": 0.0, "states_at_fermi_level_per_eV_per_atom": 0.72, "unenhanced_sommerfeld_coefficient_mJ_per_K2_per_mol_of_atoms": 1.69, "density_g_per_cm3": 7.36, "volume_Å3_per_atom": 29.82, "magnetic_order": "antiferromagnetic", "kind_of_order_is_decided_in_this_method": true, "net_moment_μB_per_formula_unit": 0.0, "dimensions_of_bonding": 3, "is_polar": false, "nearest_neighbours_Å": {"Eu–Cd": 3.38}, "neighbours": {"Eu": "8 Cd at 3.38 Å and 6 Eu at 3.91 Å", "Cd": "8 Eu at 3.38 Å [cube]"}, "shortest_distances_of_other_pairs_Å": {"Cd–Cd": 3.91}, "lowest_mixture_of_other_formulas": [{"formula": "Eu3Cd2", "space_group": "I4/mmm", "share_of_atoms": 0.625, "formation_energy_eV_per_atom": -0.312, "structure_is_by_analogy": true}, {"formula": "EuCd2", "space_group": "Imma", "share_of_atoms": 0.375, "formation_energy_eV_per_atom": -0.378, "structure_is_from": "the Materials Project"}], "energy_above_that_mixture_meV_per_atom": -59}, "notes_on_the_results": {"notes": ["The formation energy is relative to distorted bcc Eu (antiferromagnetic in r²SCAN) and hcp Cd.", "The relaxed crystal is itself among the listed phases, one from the Materials Project, and the Materials Project or the COD lists a sample in its space group.", "In its magnetic order, a distortion strains the crystal by up to 1.5%, which is averaged out in the structure that is given."]}, "run_times": {"relaxation_and_ground_state": ["r²SCAN single point, 7 runs (spin-polarised): from 5 s (2 atoms, 128 k-points) to 11 s (4 atoms, 512 k-points, light settings) on 4 vCPUs (AMD EPYC), summing to 57 s.", "r²SCAN relaxation, 3 runs (spin-polarised): from 11 s (2 atoms, 1,458 k-points, 4 steps) to 16 s (2 atoms, 3,456 k-points, 4 steps) on 4 vCPUs (AMD EPYC), summing to 41 s.", "r²SCAN relaxation (4 atoms, 1,764 k-points, spin-polarised, 5 steps): 16 s on 16 vCPUs (AMD EPYC).", "r²SCAN single point with band energies (4 atoms, 1,764 k-points, bands at 194 k-points, spin-polarised): 8 s on 16 vCPUs (AMD EPYC).", "Together these used 13 vCPU-minutes."]}}